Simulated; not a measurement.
{"formula": "YbFeO3", "space_group": "Pnma", "property": "a calculation that gave no result", "of": "the electronic and static permittivities, Born charges and optical vibrations at Γ", "method": {"name": "the dielectric response, starting from the crystal as relaxed in r²SCAN+D4", "program": "our DFT code", "in_general": "Perturbation theory gives the electronic permittivity and, except in most magnets, the Born charges. Where it can't take the ground state's functional, another stands in. Harmonic vibrations give the ions' part. Against measurements, r²SCAN's electronic permittivity was typically 5% off (HSE06's 2%), at worst 31% high or 66% low, and the top frequency 3%. Across 120 crystals, r²SCAN's static permittivity was typically 4% off below 20, and 21% above. Our DFT code gives the electrons' response and force constants. A repeat uses VASP. Our own scripts take slopes where runs give only forces or Berry phases, impose symmetry and sum rules, find the modes, and apply Gonze and Lee's formulas."}, "notes": ["Its times may leave out other runs that it had begun."], "structure": {"cell": {"a": 5.551, "b": 7.521, "c": 5.208}, "sites": [["Yb", "4c", 0.0722, 0.25, 0.4782], ["Fe", "4a", 0, 0, 0], ["O", "4c", 0.4567, 0.25, 0.6189], ["O", "8d", 0.1946, 0.5609, 0.691]], "relaxed_in": "r²SCAN+D4", "starting_structure": "a measured one from the Crystallography Open Database"}, "notes_on_the_results": {"notes": ["The electrons, or their response, did not reach self-consistency."]}, "run_times": {"this_calculation": ["Our DFT code, r²SCAN+U+rVV10 single point, 2 runs (20 atoms, spin-polarised): 1.8 min (54 k-points) and 20 min (192 k-points) on 16 vCPUs.", "Our DFT code, r²SCAN+U+rVV10 single point (20 atoms, 420 k-points, spin-polarised): 10 min on 32 vCPUs (AMD EPYC).", "Our DFT code, r²SCAN+U+rVV10 single point (20 atoms, 24 k-points, spin-polarised, light settings): 6.0 min on 4 vCPUs (AMD EPYC).", "Our DFT code, r²SCAN+U+rVV10 relaxation, with its SCF unconverged, 3 runs (20 atoms, spin-polarised): from 2.7 min (96 k-points) to 14 min (420 k-points) on 16 vCPUs, summing to 20 min.", "Our DFT code, r²SCAN+U+rVV10 relaxation, 2 runs (20 atoms, spin-polarised): 26 min (96 k-points, 15 steps) and 26 min (90 k-points, 10 steps) on 16 vCPUs (AMD EPYC).", "Our DFT code, r²SCAN+U+rVV10 relaxation (20 atoms, 420 k-points, spin-polarised, 7 steps): 27 min on 32 vCPUs (AMD EPYC).", "Our DFT code, r²SCAN+U+rVV10 single point, with its SCF unconverged (20 atoms, 420 k-points, spin-polarised): 17 min on 16 vCPUs (Intel Xeon).", "Our DFT code, r²SCAN+U+rVV10 search for the lowest filling of the orbitals (20 atoms, 12 k-points, spin-polarised, light settings): 4.9 min on 4 vCPUs (AMD EPYC).", "Our DFT code, r²SCAN+U+rVV10 single point with band energies, with its SCF unconverged, 3 runs (20 atoms, 420 k-points, spin-polarised): from 7.2 min (bands at 202 k-points) to 8.6 min (bands at 26 k-points) on 16 vCPUs (AMD EPYC), summing to 24 min.", "Our DFT code, r²SCAN+U+rVV10 single point with band energies, 3 runs (20 atoms, 420 k-points, spin-polarised): from 11 min (bands at 202 k-points) to 17 min (bands at 10 k-points) on 32 vCPUs (Intel Xeon), summing to 40 min.", "Our DFT code, r²SCAN+U+rVV10 finite-difference Γ-point phonons with their ground state, with its SCF unconverged, 2 runs (20 atoms, 200 k-points, spin-polarised): 5.0 to 11 min each on 16 vCPUs (AMD EPYC).", "Together these used 82 vCPU-hours."]}}